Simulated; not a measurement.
{"formula": "Au4In3Ga4", "space_group": "Immm", "property": "plasma frequency and Fermi velocity", "method": {"name": "r²SCAN", "program": "The DFT code and BoltzTraP2 26.3.1", "known_error": "In our tests on 28 metals, its plasma frequencies missed the measured ones by 13% in the median and were mostly too high, most of all in the magnets Fe and FeSn, at 1.7 and 2.6 times the measured."}, "notes": ["BoltzTraP2 interpolated the bands from 1151 irreducible k-points. The sums over the Fermi surface are at 300 K, without spin–orbit coupling. The plasma frequency is Drude's, unscreened. All electrons are taken to have one mean free path λ, which isn't calculated. Correlations that make electrons heavier are left out."], "values": {"plasma_frequency_eV": 6.23, "rms_fermi_velocity_1e5_m_per_s": 9.54, "resistivity_times_mean_free_path_1e-16_ohm_m2": 12.8, "lowest_plasma_frequency_eV": 5.4, "highest_plasma_frequency_eV": 6.78, "resistivity_times_mean_free_path_along_best_axis_1e-16_ohm_m2": 11.0, "resistivity_times_mean_free_path_along_worst_axis_1e-16_ohm_m2": 16.2}, "structure": {"cell": {"a": 3.722, "b": 8.165, "c": 14.52}, "sites": [["Au", "4g", 0, 0.2362, 0], ["Au", "4i", 0, 0, 0.2695], ["In", "2c", 0.5, 0.5, 0], ["In", "4j", 0.5, 0, 0.1042], ["Ga", "8l", 0, 0.2927, 0.1758]], "relaxed_in": "r²SCAN", "starting_structure": "a calculated one from the Alexandria database"}, "ground_state": {"method": "r²SCAN", "program": "dft", "energy_above_hull_meV_per_atom": 99, "magnetic_order": "none"}, "notes_on_the_results": {"notes": ["The plasma frequency is 6.78 eV along a, 6.42 along c and 5.40 along b, with a root mean square of 6.23. On their own k-mesh, these sums have 0.33 states per eV and atom at the Fermi level.", "The resistivity times λ is 11.0 × 10⁻¹⁶ Ω m² along a, 12.2 along c and 16.2 along b, with a harmonic mean of 12.8."]}, "run_times": {"this_property": ["r²SCAN single point with band energies, 7 runs (11 atoms, 225 k-points): from 17 s (bands at 76 k-points) to 69 s (bands at 1,151 k-points) on 16 vCPUs (Intel Xeon), summing to 4.5 min.", "BoltzTraP2, band interpolation and Boltzmann transport, 4 runs (11 atoms, 8 bands): from 10 s (76 irreducible k-points) to 17 s (1,151 irreducible k-points) on 4 vCPUs (AMD EPYC), summing to 51 s.", "Together these used 76 vCPU-minutes."]}}